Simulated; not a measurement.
{"formula": "USiO4", "space_group": "I4_1/amd", "property": "magnetic ground state among collinear orders", "method": {"name": "r²SCAN+U (U = 1 eV on uranium)", "program": "dft", "known_error": "On oxides and halides of Ce and uranium we have tested it on only two measured magnets, which are too few to give its error."}, "notes": ["The moments are spins alone, and a site's is that within a sphere whose radius is about 0.4 of its atom's shortest bond.", "The values with spin–orbit coupling rest on a further run, with no atom moved and the spins started along c. All the others leave it out.", "The moments on uranium are the spins alone, without the orbital moment, which opposes the spin and is usually as large or larger. The real moments on uranium, and their order, may be quite different, or they may vanish.", "In our tests on UO₂, CeO₂ and CeF₃, the gap in r²SCAN+U was about 1 to 3 eV too narrow (against the measured gaps in Chen and Kaltsoyannis, J. Phys. Chem. C 126, 11426, 2022; Lukens et al., Chemical Science, 2023; and Itoh et al., Journal of Luminescence, 2009).", "With spin–orbit coupling a gap in r²SCAN+U is usually too narrow, so it needn't be nearer the real one than the gap without."], "caution": "Some of these results are doubtful; see the notes after them.", "structure": {"origin_choice": 2, "cell": {"a": 6.989, "c": 6.286}, "sites": [["U", "4a", 0, 0.75, 0.125], ["Si", "4b", 0, 0.25, 0.375], ["O", "16h", 0, 0.0698, 0.209]], "relaxed_in": "r²SCAN+U (U = 1 eV on uranium)", "starting_structure": "a measured one from the Crystallography Open Database"}, "values": {"magnetic_order": "antiferromagnetic", "kind_of_order_is_decided_in_this_method": true, "net_moment_μB_per_formula_unit": 0.0, "site_moments_μB": {"U": [1.69, -1.69]}, "with_spin_orbit": {"sizes_of_spin_moments_μB": {"U": 1.57}}, "without_it_on_the_same_k_points": {"sizes_of_spin_moments_μB": {"U": 1.69}}, "list_of_orders": [{"order": "the ground state's order (spins opposed in all of the U–U pairs at 3.83 Å, 1/3 at 5.86 Å and none at 6.99 Å)", "energy_meV_per_magnetic_atom": -5.8}, {"order": "spins opposed in 3/4 of the U–U pairs at 3.83 Å, 5/12 at 5.86 Å and half at 6.99 Å", "energy_meV_per_magnetic_atom": -4.4}, {"order": "spins opposed in half of the U–U pairs at 3.83 Å, 5/6 at 5.86 Å and none at 6.99 Å", "energy_meV_per_magnetic_atom": -2.8}, {"order": "spins opposed in half of the U–U pairs at 3.83 Å, half at 5.86 Å and all at 6.99 Å", "energy_meV_per_magnetic_atom": -2.7}, {"order": "parallel spins", "energy_meV_per_magnetic_atom": 0}]}, "ground_state": {"method": "r²SCAN+U", "program": "dft", "energy_above_hull_meV_per_atom": 0}, "notes_on_the_results": {"notes": ["By their coarse meshes of k-points, the list's energies can be several meV off.", "Spins are opposed in all of the U–U pairs at 3.83 Å. The spins form alternating (110) layers, 2.5 Å apart.", "This is the lowest state found from eight collinear starts. The list's distances and energies, per U, are from rougher runs with fewer k-points, on the structure relaxed from parallel spins. With the two compared states relaxed and with the full k-points, this state lies 5.8 meV per U below parallel spins. The list leaves out further states, from −1.3 up.", "The electrons with a U may settle in several states, and this is the lowest that a search found in this cell. The orbitals with a U have less symmetry than the starting structure, and the atoms were free to follow."]}}